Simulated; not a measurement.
{"formula": "Li8ThSe6", "space_group": "R-3", "property": "spin–orbit splittings at the band edges", "method": {"name": "r²SCAN with spin–orbit coupling", "program": "dft", "known_error": "In our tests on 11 semiconductors with no atom heavier than tellurium, r²SCAN's split-off energies were typically 5% under the measured ones (in Carrier and Wei, arXiv:cond-mat/0403409), while its gaps are usually too narrow, and its spin splittings have had only one test against measurement (Sakano et al., arXiv:1205.3005)."}, "notes": ["The bands, and so the gap, were made self-consistent with spin–orbit coupling, with no atom moved.", "The crystal has an inversion, which with time reversal keeps every level twofold, so no band's spins are split.", "Coordinates of k are in the reciprocal axes of the conventional cell.", "The remaining notes are on the crystal's structure and ground state.", "The gap in r²SCAN is typically 20 to 30% too narrow, by our tests.", "With spin–orbit coupling a gap in r²SCAN is usually too narrow, so it needn't be nearer the real one than the gap without."], "caution": "Some of these results are doubtful; see the notes after them.", "values": {"r²SCAN_gap_without_the_coupling_eV": 3.51, "r²SCAN_gap_with_the_coupling_eV": 3.37, "valence_top_at": "Γ", "conduction_bottom_at": "near k = (0.42, 0.18, 0.05)", "valence_spin_splitting_meV": 0, "valence_spin_splitting_coefficient_α_eV_Å": 0, "conduction_spin_splitting_meV": 0, "conduction_spin_splitting_coefficient_α_eV_Å": 0}, "structure": {"cell": {"a": 7.217, "c": 20.467}, "sites": [["Li", "6c", 0, 0, 0.3366], ["Li", "18f", 0.0059, 0.3469, 0.876], ["Th", "3a", 0, 0, 0], ["Se", "18f", 0.0034, 0.3406, 0.7486]], "relaxed_in": "r²SCAN", "starting_structure": "a calculated one from the Alexandria database"}, "ground_state": {"method": "r²SCAN", "program": "dft", "energy_above_hull_meV_per_atom": 3, "magnetic_order": "none"}, "notes_on_the_results": {"notes": ["Without the coupling, the valence edge at Γ has three levels within 1.0 meV. With it, the second pair of levels there lies 3.2 meV lower than the first, and the third 324 meV lower. The closest fit to one threefold level has a split-off energy of 322 meV. That doesn't count as a value, since without the coupling another level lies only 270 meV beyond them, and may be among those pairs.", "Without the coupling, the conduction edge isn't a threefold level that lies clear of the other bands, so it gets no split-off energy."]}, "run_times": {"this_property": ["r²SCAN+SOC single point with band energies (15 atoms, 50 k-points, with a search for the band edges over many further k-points): 11 s on 16 vCPUs (AMD EPYC)."]}}